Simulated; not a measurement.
{"material": "amorphous SiO₂/largely crystalline HfO₂ with an oxide layer of Nd", "family": "dipole layers between amorphous silica and largely crystalline hafnia", "design": {"dopant": "Nd", "codopant": null, "share": 50}, "added_cations_1e14_per_cm2": {"Nd": 7.26}, "method": "Learned potentials made this structure. NEP89 quenched the two films, and PET-MAD relaxed them, and then, with every mass set to 25 u, melted the middle of the stack at 5000 K, held it at 3200 K for 4.5 ps, cooled it to 1400 K in 9 ps and then to 100 K, and relaxed it. r²SCAN in our DFT code at 500 eV (PAW, Γ point, dipole correction) then relaxed it for up to 12 steps, towards 0.12 eV/Å. Atoms tagged 0 stayed where the potentials put them, and those tagged 2 moved as one body. The undoped stacks' and crystalline oxides' values were calculated beforehand in our DFT code, with the same PAW files. A threshold shift is the vacuum step of a blank, which is the same stack with a layer of HfO₂, less this stack's. The learned potential is poor for open 4f shells, so it melted La in place of Nd, and only the DFT relaxation tells the two apart. There Nd is trivalent, with its 4f electrons held in the core, so their levels are left out of the gap.", "check_against_measurements": "This method missed its check: for six elements, differences between mean shifts were 0.32 V off, where 0.25 was allowed and predicting no change gives 0.44. That supports a large change's direction, and not its size. The other quantities are unchecked. No measured shift was compared for Nd.", "limits": "There is no silicon channel, gate metal or fixed charge, and the layer was put at the interface by hand. The potentials have no explicit long-range electrostatics. PET-MAD's energies favour large dipoles more than r²SCAN's do, so it probably exaggerates differences between layers. The slab's free faces can set its gap. The melt's height is fixed by an assumed volume for each oxide, which the added thickness mostly repeats.", "note": "This is one small glass. Its step scatters from glass to glass by 0.6 to 1.2 V, depending on the layer, so only the mean of many is a prediction. A state's shares are as our DFT code divides it among the atoms, and another division would give other shares.", "caution": "Some of these results are doubtful; see the notes after them.", "zero_of_the_shifts": "The blank only adds HfO₂ to HfO₂, which should shift nothing, yet its vacuum step lies 0.26 ± 0.05 V from that of the stack with no layer, for an unknown cause. So the zero of these shifts is unsure by about that much, and those from the blank were mostly more negative than the measured ones.", "threshold_shift_of_all_cells_V": {"mean": -0.508, "standard_error": 0.069, "cells": 127, "mean_from_the_stack_with_no_layer": -0.242}, "r2SCAN": {"vacuum_step_hafnia_less_silica_eV": -0.786, "slab_gap_eV": 4.146, "highest_filled_state_shares": {"Si": 0.0, "O": 0.94, "Hf": 0.04, "Nd": 0.02}, "lowest_empty_state_shares": {"Si": 0.0, "O": 0.4, "Hf": 0.59, "Nd": 0.02}, "threshold_shift_V": -1.055, "largest_force_left_eV_per_angstrom": 0.08, "dopants": {"Nd": {"effective_coordination_number": 5.4, "oxygen_bond_angstrom": 2.392, "share_of_its_oxygens_on_Si": 0.37, "share_of_its_oxygens_on_Hf": 0.74}}, "Si_O_Si_bridges": 42, "oxygens_on_one_Si": 12, "O_O_bonds": 0}, "structure_from_the_learned_potentials": {"cell_angstrom": [10.5, 10.5, 30.0], "elements": "Si O O O O Si Si O O O Si O Si O O Si Si O Si Si O O O O O O O Si O O Si O O O O O O O Si O Si Si O O Si O Si O O O O Si O O O O Si O O O Si O O Si O O Si O O Si Si Si O O O O Hf O O Hf Hf O O O O O Hf O O O O O Hf O O O Hf O O O O O O Hf O O Hf Hf Hf O O O O O Hf O O Hf Hf Hf O O Hf O O Hf O O O O Hf Hf O O Hf O Hf O Hf Hf O Hf Hf O Nd O Nd O O O O Nd Nd O O O O Nd O Nd Nd O O Nd", "tags": "11111010010010001101010101001101001111001001101010010010000111100101101111211121121112111212112221221111212212122111111222222121212211222212222211111111111111111111", "positions_angstrom": [[1.927, 6.175, 14.436], [7.821, 9.621, 12.43], [2.674, 8.506, 11.167], [1.078, 5.458, 15.694], [9.074, 4.208, 13.537], [1.683, 9.349, 6.169], [9.19, 6.832, 9.857], [3.358, 4.165, 8.765], [4.925, 0.256, 5.927], [8.332, 8.053, 10.442], [9.61, 0.079, 6.354], [5.833, 0.377, 8.394], [3.579, 2.124, 11.746], [0.012, 7.313, 9.046], [5.95, 8.423, 5.597], [5.747, 9.278, 8.663], [8.108, 1.649, 10.198], [0.391, 3.633, 11.728], [7.364, 8.308, 6.441], [5.88, 2.011, 12.124], [2.105, 6.207, 8.012], [6.924, 7.774, 20.418], [8.967, 1.576, 6.175], [1.637, 1.036, 15.048], [4.511, 8.769, 7.718], [5.242, 8.82, 10.131], [7.072, 8.589, 8.025], [4.584, 9.181, 6.124], [8.789, 0.182, 10.27], [1.704, 10.47, 12.606], [1.116, 0.447, 8.474], [4.614, 0.956, 12.29], [8.209, 4.13, 6.866], [3.106, 8.949, 5.446], [10.036, 4.075, 18.137], [2.415, 2.389, 12.814], [6.568, 1.616, 10.724], [6.973, 10.371, 16.744], [8.014, 2.541, 7.098], [8.266, 6.064, 8.766], [7.592, 4.342, 16.565], [0.682, 6.831, 7.641], [0.907, 7.991, 6.562], [10.403, 8.964, 11.627], [8.851, 9.381, 11.227], [1.533, 2.036, 8.459], [1.392, 1.284, 13.5], [8.243, 2.182, 8.669], [1.587, 5.33, 10.437], [2.145, 10.183, 7.481], [6.48, 2.259, 6.69], [1.422, 9.531, 11.326], [10.131, 0.107, 7.911], [10.202, 5.732, 6.985], [6.839, 7.758, 17.514], [7.892, 6.78, 6.272], [8.597, 5.654, 7.216], [3.987, 2.076, 7.499], [8.492, 9.428, 6.034], [9.697, 5.988, 11.177], [0.563, 5.2, 11.623], [3.837, 6.46, 10.035], [8.72, 2.571, 11.359], [5.31, 1.259, 7.131], [0.48, 10.253, 5.475], [3.307, 1.946, 10.183], [3.064, 2.584, 8.697], [1.282, 10.4, 9.975], [4.973, 7.478, 12.294], [2.675, 5.5, 9.332], [4.172, 7.813, 10.92], [9.638, 3.067, 12.595], [4.852, 2.655, 17.513], [8.061, 2.82, 16.281], [1.862, 9.256, 22.74], [3.744, 2.007, 19.928], [6.611, 8.43, 13.477], [7.402, 4.506, 18.202], [8.86, 9.256, 22.739], [5.234, 8.995, 16.824], [1.899, 9.411, 20.31], [3.612, 8.93, 24.553], [6.984, 10.354, 20.959], [0.085, 10.315, 20.952], [1.772, 5.865, 18.425], [1.858, 1.283, 22.539], [6.826, 6.36, 18.971], [10.054, 2.329, 20.145], [3.33, 4.825, 20.892], [5.361, 4.004, 22.739], [7.18, 6.52, 13.443], [8.862, 4.008, 22.742], [10.482, 5.926, 17.457], [3.31, 7.84, 20.245], [3.611, 1.237, 24.493], [0.11, 6.489, 24.503], [3.613, 10.369, 23.022], [6.556, 2.474, 13.475], [7.111, 6.488, 24.498], [1.862, 4.008, 22.737], [0.242, 4.941, 20.858], [5.031, 5.607, 18.848], [3.994, 0.135, 16.439], [5.317, 9.139, 20.468], [0.114, 3.678, 24.552], [5.041, 9.875, 18.727], [5.361, 7.784, 24.129], [0.11, 10.371, 23.023], [8.57, 9.153, 16.847], [7.11, 3.678, 24.554], [8.837, 9.504, 19.156], [0.11, 8.932, 24.552], [8.859, 1.284, 22.542], [3.627, 10.201, 21.012], [3.491, 1.25, 18.085], [6.174, 4.643, 15.774], [10.219, 7.81, 16.841], [8.741, 0.8, 20.35], [8.968, 4.061, 19.844], [8.86, 7.784, 24.129], [8.862, 6.535, 22.545], [3.612, 6.488, 24.501], [5.36, 2.532, 24.128], [5.359, 1.283, 22.542], [0.111, 1.238, 24.495], [9.068, 8.013, 20.461], [7.109, 8.929, 24.553], [7.284, 4.995, 20.764], [5.359, 6.531, 22.545], [1.891, 2.382, 17.86], [8.861, 2.533, 24.128], [1.86, 7.785, 24.132], [9.032, 6.484, 19.148], [7.639, 2.386, 19.832], [0.112, 5.123, 23.03], [5.362, 9.254, 22.737], [3.612, 5.122, 23.027], [7.112, 1.237, 24.499], [2.06, 6.279, 20.371], [7.112, 5.12, 23.027], [1.86, 6.535, 22.548], [1.861, 2.533, 24.125], [7.112, 10.371, 23.025], [3.611, 3.679, 24.552], [3.752, 5.362, 17.016], [0.589, 7.79, 20.388], [5.507, 3.41, 19.99], [5.449, 9.133, 14.81], [3.752, 7.661, 16.805], [4.765, 3.307, 11.827], [2.061, 10.137, 18.527], [6.031, 1.635, 15.747], [9.334, 6.513, 14.238], [1.623, 7.737, 14.542], [9.977, 0.047, 16.619], [8.753, 5.451, 16.218], [1.095, 5.802, 13.03], [1.725, 2.876, 20.451], [8.183, 8.471, 14.949], [1.732, 9.327, 16.199], [5.523, 5.045, 13.476], [3.422, 5.563, 14.486], [10.332, 1.815, 13.419], [10.462, 2.243, 16.469]]}, "structure_after_r2SCAN": {"cell_angstrom": [10.5, 10.5, 30.0], "elements": "Si O O O O Si Si O O O Si O Si O O Si Si O Si Si O O O O O O O Si O O Si O O O O O O O Si O Si Si O O Si O Si O O O O Si O O O O Si O O O Si O O Si O O Si O O Si Si Si O O O O Hf O O Hf Hf O O O O O Hf O O O O O Hf O O O Hf O O O O O O Hf O O Hf Hf Hf O O O O O Hf O O Hf Hf Hf O O Hf O O Hf O O O O Hf Hf O O Hf O Hf O Hf Hf O Hf Hf O Nd O Nd O O O O Nd Nd O O O O Nd O Nd Nd O O Nd", "tags": "11111010010010001101010101001101001111001001101010010010000111100101101111211121121112111212112221221111212212122111111222222121212211222212222211111111111111111111", "positions_angstrom": [[1.868, 6.071, 14.357], [7.819, 9.623, 12.397], [2.683, 8.461, 11.133], [1.035, 5.328, 15.599], [9.115, 4.118, 13.488], [1.683, 9.349, 6.169], [9.189, 6.821, 9.856], [3.358, 4.165, 8.765], [4.925, 0.256, 5.927], [8.326, 8.032, 10.448], [9.61, 0.079, 6.354], [5.833, 0.377, 8.394], [3.558, 2.106, 11.746], [0.012, 7.313, 9.046], [5.95, 8.423, 5.597], [5.747, 9.278, 8.663], [8.07, 1.602, 10.174], [0.358, 3.534, 11.592], [7.364, 8.308, 6.441], [5.86, 1.935, 12.11], [2.105, 6.207, 8.012], [6.815, 7.526, 20.233], [8.967, 1.576, 6.175], [1.572, 0.952, 15.018], [4.511, 8.769, 7.718], [5.245, 8.806, 10.128], [7.072, 8.589, 8.025], [4.584, 9.181, 6.124], [8.766, 0.144, 10.215], [1.748, 10.42, 12.579], [1.116, 0.447, 8.474], [4.568, 0.913, 12.26], [8.209, 4.13, 6.866], [3.106, 8.949, 5.446], [9.921, 3.857, 17.959], [2.397, 2.362, 12.823], [6.526, 1.566, 10.692], [6.906, 10.216, 16.585], [8.014, 2.541, 7.098], [8.266, 6.064, 8.766], [7.526, 4.141, 16.401], [0.682, 6.831, 7.641], [0.907, 7.991, 6.562], [10.408, 8.957, 11.59], [8.855, 9.371, 11.209], [1.533, 2.036, 8.459], [1.385, 1.219, 13.465], [8.243, 2.182, 8.669], [1.587, 5.319, 10.43], [2.145, 10.183, 7.481], [6.48, 2.259, 6.69], [1.438, 9.489, 11.298], [10.131, 0.107, 7.911], [10.202, 5.732, 6.985], [6.721, 7.571, 17.322], [7.892, 6.78, 6.272], [8.597, 5.654, 7.216], [3.987, 2.076, 7.499], [8.492, 9.428, 6.034], [9.668, 5.926, 11.141], [0.519, 5.108, 11.564], [3.854, 6.443, 9.983], [8.661, 2.509, 11.348], [5.31, 1.259, 7.131], [0.48, 10.253, 5.475], [3.303, 1.951, 10.18], [3.064, 2.584, 8.697], [1.299, 10.385, 9.963], [4.979, 7.353, 12.236], [2.675, 5.5, 9.332], [4.181, 7.769, 10.897], [9.64, 2.983, 12.532], [4.76, 2.468, 17.415], [8.008, 2.621, 16.124], [1.71, 8.938, 22.531], [3.659, 1.772, 19.81], [6.669, 8.295, 13.374], [7.294, 4.282, 18.031], [8.708, 8.938, 22.53], [5.146, 8.848, 16.641], [1.761, 9.11, 20.107], [3.46, 8.612, 24.344], [6.862, 10.06, 20.757], [-0.127, 9.92, 20.741], [1.694, 5.583, 18.252], [1.705, 0.965, 22.33], [6.746, 6.161, 18.762], [9.935, 2.041, 19.943], [3.198, 4.511, 20.678], [5.209, 3.686, 22.53], [7.2, 6.368, 13.327], [8.71, 3.69, 22.533], [10.361, 5.755, 17.37], [3.177, 7.555, 20.052], [3.458, 0.919, 24.284], [-0.042, 6.171, 24.294], [3.46, 10.05, 22.813], [6.525, 2.346, 13.476], [6.959, 6.17, 24.289], [1.71, 3.689, 22.528], [0.129, 4.64, 20.656], [4.939, 5.414, 18.648], [3.937, -0.001, 16.263], [5.185, 8.88, 20.274], [-0.039, 3.36, 24.343], [4.921, 9.684, 18.561], [5.208, 7.465, 23.92], [-0.042, 10.052, 22.814], [8.502, 8.999, 16.712], [6.957, 3.36, 24.345], [8.678, 9.277, 18.916], [-0.042, 8.613, 24.343], [8.706, 0.966, 22.333], [3.474, 9.907, 20.805], [3.415, 1.034, 17.98], [6.099, 4.431, 15.62], [10.152, 7.624, 16.683], [8.573, 0.576, 20.133], [8.841, 3.794, 19.67], [8.708, 7.466, 23.92], [8.71, 6.217, 22.336], [3.46, 6.169, 24.292], [5.208, 2.214, 23.919], [5.206, 0.965, 22.333], [-0.042, 0.919, 24.286], [8.953, 7.857, 20.288], [6.957, 8.611, 24.344], [7.148, 4.73, 20.569], [5.206, 6.213, 22.336], [1.76, 2.113, 17.829], [8.709, 2.214, 23.919], [1.708, 7.467, 23.923], [8.919, 6.282, 18.975], [7.477, 2.152, 19.652], [-0.041, 4.804, 22.82], [5.21, 8.936, 22.527], [3.46, 4.803, 22.818], [6.959, 0.918, 24.29], [1.941, 5.994, 20.195], [6.959, 4.802, 22.818], [1.707, 6.217, 22.339], [1.709, 2.214, 23.915], [6.96, 10.052, 22.816], [3.458, 3.36, 24.343], [3.582, 5.322, 16.869], [0.46, 7.481, 20.132], [5.366, 3.274, 19.693], [5.427, 8.939, 14.652], [3.612, 7.561, 16.656], [4.765, 3.27, 11.844], [1.978, 9.864, 18.349], [5.95, 1.508, 15.666], [9.334, 6.356, 14.2], [1.527, 7.627, 14.435], [9.932, -0.131, 16.508], [8.661, 5.288, 16.095], [1.029, 5.667, 12.981], [1.624, 2.606, 20.296], [8.187, 8.314, 14.802], [1.62, 9.219, 16.067], [5.48, 4.984, 13.441], [3.38, 5.48, 14.398], [10.327, 1.721, 13.335], [10.388, 2.06, 16.409]]}, "notes_on_the_results": {"known_limit": "Where our DFT code holds a lanthanide's 4f shell in the core, it uses pslibrary's PAW files with an added f projector. That projector was set by agreement with VASP, so a repeat in VASP isn't wholly independent. "}, "run_times": ["melt and quench of 2 cells with the learned potential PET-MAD, 64 runs (164 atoms): 2,869 to 5,592 s each on 4 vCPUs (AMD EPYC, Intel Xeon).", "r²SCAN relaxation in our DFT code, 127 runs (164 atoms): 146 to 1,504 s each on 16 vCPUs (AMD EPYC, Intel Xeon).", "HSE06 single point in our DFT code, 4 runs (164 atoms): 504 to 680 s each on 16 vCPUs (AMD EPYC, Intel Xeon)."]}